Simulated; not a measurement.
{"formula": "Y3Zn2In2", "space_group": "C2/m", "property": "electric field gradients and quadrupole couplings", "method": {"name": "r²SCAN", "program": "dft", "known_error": "In our tests on 74 crystals, 83 quadrupole couplings of various elements lay typically 10% from the measured ones, and within 25% four times in five, though small ones can be far off."}, "notes": ["The gradients are for atoms at rest. Vzz is the tensor's principal value of largest size. A coupling is the size of eQVzz/h, for the isotope's tabulated quadrupole moment Q (Stone, IAEA, INDC(NDS)-0833, 2021). A site's number counts its element's sites in the structure's order.", "Spin–orbit coupling is left out, which can move the gradients at and beside In. In our tests it moved some heavy elements' by next to nothing, and Bi's in Bi₂Se₃ by over half."], "caution": "Some of these results are doubtful; see the notes after them.", "structure": {"cell": {"a": 11.042, "b": 4.434, "c": 7.447, "beta": 108.23}, "sites": [["Y", "2a", 0, 0, 0], ["Y", "4i", 0.1674, 0, 0.639], ["Zn", "4i", 0.3104, 0, 0.0458], ["In", "4i", 0.4557, 0, 0.6799]], "relaxed_in": "r²SCAN", "starting_structure": "a calculated one from the Alexandria database"}, "values": {"sites": {"Y1": {"Vzz_1e21_V_per_m2": 4.41, "asymmetry": 0.63}, "Y2": {"Vzz_1e21_V_per_m2": 2.97, "asymmetry": 0.46}, "Zn": {"Vzz_1e21_V_per_m2": 6.28, "asymmetry": 0.33, "isotope": "67Zn", "quadrupole_coupling_size_MHz": 18.5, "highest_NQR_line_MHz": 5.44}, "In": {"Vzz_1e21_V_per_m2": 11.3, "asymmetry": 0.13, "Vzz_axis": "at 86° to its shortest bond (to Zn)", "isotope": "115In", "quadrupole_coupling_size_MHz": 210, "highest_NQR_line_MHz": 35.0}}}, "ground_state": {"method": "r²SCAN", "program": "dft", "energy_above_hull_meV_per_atom": 54, "magnetic_order": "none"}, "notes_on_the_results": {"notes": ["By Löwdin's projections, In's p orbital along the axis of Vzz holds 0.84 electrons, and the two across it 1.01 each on average. These counts move charge from anions to cations, so they compare only between sites with like neighbours, and to about 0.03 electron. In our tests an imbalance of under 0.2 electron followed the gradient poorly.", "At Y1, Y2 and Zn, a coarser mesh of k-points may change the gradient by up to a quarter, or by 0.04 × 10²¹ V/m² where it is small."]}, "run_times": {"this_property": ["r²SCAN single point with electric field gradients, 2 runs (7 atoms): 16 s (1,280 k-points) and 25 s (2,304 k-points) on 16 vCPUs (AMD EPYC).", "r²SCAN single point (7 atoms, 576 k-points): 15 s on 16 vCPUs (AMD EPYC).", "Together these used 15 vCPU-minutes."]}}